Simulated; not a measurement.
{"formula": "Nb2Mn3Ge", "space_group": "R-3m", "property": "magnetic ground state among collinear orders", "method": {"name": "r²SCAN", "program": "dft", "known_error": "On metals of V to Ni other than oxides and halides in our tests, it told rightly whether a magnet has a net moment or is an antiferromagnet in 82 of 96, made strong magnets' net moments 14% too large on average, and gave moments to 13 of 22 that have no magnetic order. Its competing phases and elements may have used any of our builds. Put on one zero, their energies agreed within 0.13 meV per atom in nine of ten, but about one magnetic run in fifty ended in another state."}, "notes": ["The moments are spins alone, and a site's is that within a sphere whose radius is about 0.4 of its atom's shortest bond.", "Plain r²SCAN's moments in the antiferromagnetic metals that we tested were about right where the measured ones are large, but 1 to 2 μB too high where those are about 2 μB or less. Plain r²SCAN also gives moments, small or large, to many metals that have no magnetic order."], "caution": "Some of these results are doubtful; see the notes after them.", "structure": {"cell": {"a": 4.962, "c": 12.439}, "sites": [["Nb", "6c", 0, 0, 0.3747], ["Mn", "9d", 0.5, 0, 0.5], ["Ge", "3a", 0, 0, 0]], "relaxed_in": "r²SCAN", "starting_structure": "a calculated one from the Alexandria database"}, "values": {"magnetic_order": "antiferromagnetic", "kind_of_order_is_decided_in_this_method": false, "net_moment_μB_per_formula_unit": 0.0, "site_moments_μB": {"Nb": [0.19, -0.19], "Mn": [2.95, -2.95, 2.91, -2.91]}, "list_of_orders": [{"order": "spins opposed in 2/3 of the Mn–Mn pairs at 2.48 Å, 2/3 at 4.30 Å and 2/3 at 4.39 Å", "energy_meV_per_magnetic_atom": -103}, {"order": "the ground state's order (spins opposed in 2/3 of the Mn–Mn pairs at 2.48 Å, 1/3 at 4.30 Å and 1/3 at 4.39 Å)", "energy_meV_per_magnetic_atom": -91}, {"order": "spins opposed in 2/3 of the Mn–Mn pairs at 2.48 Å, 1/3 at 4.30 Å and 2/3 at 4.39 Å", "energy_meV_per_magnetic_atom": -78}, {"order": "spins opposed in 2/3 of the Mn–Mn pairs at 2.48 Å, 2/3 at 4.30 Å and 1/3 at 4.39 Å", "energy_meV_per_magnetic_atom": -74}, {"order": "parallel spins on Mn with Nb opposed", "energy_meV_per_magnetic_atom": 0}]}, "ground_state": {"method": "r²SCAN", "program": "dft", "energy_above_hull_meV_per_atom": 35}, "notes_on_the_results": {"notes": ["By their coarse meshes of k-points, the list's energies can be several meV off.", "Another structure of this formula, one built by analogy with a form of Nb₂Co₃Ge, in space group P6_3/mmc, lies 19 meV per atom below the crystal.", "The magnetic order is undecided, since the runs disagree on how the lowest states rank. One of them has a net moment of 2.3 μB per formula unit, and the values are for another. Spins are opposed in 2/3 of the Mn–Mn pairs at 2.48 Å. The spins form (110) layers 1.2 Å apart, two up and two down.", "This is the lowest state found from 22 collinear starts. The list's distances and energies, per Mn, are from rougher runs with fewer k-points, on one structure close to the final one. With the two compared states relaxed and with the full k-points, this state lies 102 meV per Mn below the state whose large Mn spins are parallel. The order that is lowest in the list has no final run to set against this one, so the pattern of the opposed spins is in doubt. The list leaves out further states, from −50 up.", "By our own fit to the orders' energies, the Mn–Mn pairs at 2.48 Å favour opposed spins, yet this order has 1/3 of them parallel. So a non-collinear order, which this search leaves out, is likely to be lower.", "In its magnetic order, a distortion strains the crystal by up to 0.9% and shifts atoms by up to 0.09 Å, which is averaged out in the structure that is given."]}}